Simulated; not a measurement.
{"formula": "Ba3Ca", "space_group": "Immm", "property": "orbital make-up of the electronic states", "method": {"name": "r²SCAN, with Löwdin's projections of the states", "program": "our DFT code", "known_error": "In our tests on 61 crystals, our DFT code and VASP agreed within 0.05 eV on a centre and 1 point on a share nine times in ten, but another choice of orbitals often changes a share by 10 to 60% of itself, and typically moves a centre by 0.1 eV, or by 0.3 for an early metal's d and 0.7 for a metal's p."}, "notes": ["Our DFT code projects the states on free atoms' orbitals, made orthogonal by Löwdin's method, and our own script averages over energy, so counts and shares are approximate.", "A shell's centre is the mean energy of the middle 80% of its filled states, over all its element's atoms, and its marks are the means around their 10% and 90% points. Its count includes its share of the bonds, so a formally empty shell has one too.", "Energies are from the Fermi level, and states are counted down to −17 eV. A shell may have gaps between its marks, so its centre is a mean and needn't be a level. Weight in a distant band can pull a mark far out, and the centre too.", "Densities of states are of both spins, and are converged to about 5%, except beside narrow peaks and in dips. Those at the Fermi level are averaged over about 0.1 eV, so beside a steep edge they take in its tail.", "The rest of the states lies in shells that aren't named, such as most elements' outer s, or in no orbital, as between the atoms. Most metals' empty p shells aren't projected on, so their neighbours' counts and shares take in part of that weight.", "The empty d shells of Ba and Ca are projected on for the shares, and not for the counts.", "The d shells of Ba and Ca are wide enough to take in part of the neighbours' states, so their weight at the Fermi level can be too high.", "These states are calculated without spin–orbit coupling, which would split Ba 5p."], "caution": "The crystal's structure or ground state is in some doubt; see the notes after the results.", "values": {"filled_shells": {"Ba 5p": {"electrons_per_atom": 6.0, "centre_eV": -14.61, "lower_mark_eV": -14.8, "upper_mark_eV": -14.5}}, "states_at_the_fermi_level_per_eV_per_atom": 0.55, "mean_states_per_eV_per_atom_in_ranges_from_the_fermi_level": {"−1.5 to 0 eV": 1.02, "−0.3 to 0 eV": 1.31, "0 to 0.3 eV": 0.75, "0 to 1.5 eV": 1.99}, "shares_at_the_fermi_level_percent": {"Ba 5d": 73, "Ca 3d": 9, "the rest": 18}, "states_at_the_fermi_level_per_eV_per_atom_of_its_element": {"Ba 5d": 0.54, "Ca 3d": 0.21}}, "structure": {"cell": {"a": 4.91, "b": 6.953, "c": 14.089}, "sites": [["Ba", "2a", 0, 0, 0], ["Ba", "4j", 0.5, 0, 0.2638], ["Ca", "2c", 0.5, 0.5, 0]], "relaxed_in": "r²SCAN", "starting_structure": "a calculated one from the Alexandria database"}, "ground_state": {"method": "r²SCAN", "program": "our DFT code", "energy_above_hull_meV_per_atom": 1, "magnetic_order": "antiferromagnetic", "kind_of_order_is_decided_in_this_method": false}, "notes_on_the_results": {"notes": ["Within 1.5 eV of the Fermi level the density of states, per eV and atom and averaged over about 0.1 eV, is highest (2.98) at +1.10 eV. Within 1.5 eV of the Fermi level it is lowest (0.54) at +0.05 eV.", "The remaining notes are on the crystal's structure and ground state.", "The magnetic order is undecided, since the lowest states are too close to rank with confidence. Only some starts reach its moments, and DFT often gives such a metal moments that the real one lacks, so this one's may not be real.", "In its magnetic order, a distortion strains the crystal by up to 0.8%, which is averaged out in the structure that is given."]}, "run_times": {"this_property": ["Our DFT code, r²SCAN single point with density of states, 4 runs (8 atoms, 8×8×8 k-mesh, 14×14×14 k-mesh for the density of states, spin-polarised): 6.3 to 11 min each on 16 vCPUs (AMD EPYC), summing to 35 min.", "Of these, the runs added for the analysis of the shells (methods run: r²SCAN) used 4.7 vCPU-hours.", "Of these, the runs added for the analysis of the Fermi level (methods run: r²SCAN) used 4.7 vCPU-hours.", "A calculation may also rest on runs that weren't added for it."]}}